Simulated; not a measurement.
{"formula": "AgCuPdO4", "space_group": "Imma", "property": "magnetic moments under pressure", "method": {"name": "r²SCAN, from cells of slightly less and more volume with the shape and atoms relaxed, at 0 K", "program": "dft", "known_error": "In our tests of r²SCAN on three strongly magnetic metals, the net moment's fall with pressure was within 12% of the measured one in two of them, but three times too small in YFe₂, and in 29 crystals whose d ln m/d ln V was 1 or more, another meta-GGA found no magnetic order in half, and typically differed by a factor of two in the rest."}, "notes": ["The remaining notes are on the crystal's structure and ground state.", "r²SCAN binds monovalent Cu in oxides too weakly against divalent Cu and the metal, by about 0.1 eV for each Cu atom in our test against measurement. So it makes Cu₂O unstable against CuO and Cu, though the real one is stable.", "Without a U, r²SCAN can turn an insulating oxide or halide with moments into a metal.", "r²SCAN can give a metal moments that are too large, or that the real one lacks, and can choose the wrong order."], "caution": "Some of these results are doubtful; see the notes after them.", "values": {"log_moment_slope_with_log_volume": 1.68, "hydrostatic_bulk_modulus_GPa": 138}, "structure": {"cell": {"a": 5.585, "b": 6.172, "c": 9.596}, "sites": [["Ag", "4e", 0, 0.25, 0.6666], ["Cu", "4c", 0.25, 0.25, 0.25], ["Pd", "4a", 0, 0, 0], ["O", "8h", 0, 0.0498, 0.2085], ["O", "8i", 0.2296, 0.25, 0.996]], "relaxed_in": "r²SCAN", "starting_structure": "a calculated one from the Alexandria database"}, "ground_state": {"method": "r²SCAN", "program": "dft", "energy_above_hull_meV_per_atom": 39, "magnetic_order": "ferromagnetic", "kind_of_order_is_decided_in_this_method": false}, "notes_on_the_results": {"notes": ["With 2% less and more volume (steps of 0.02 in ln V), and the shape and atoms relaxed, in the same magnetic order, the pressure changes by +2.88 and −2.63 GPa, which is a bulk modulus of 138 GPa. Each 1% of volume changes a by 0.44%, b by 0.26% and c by 0.30%.", "The integral of the spin density's size, which is 0.05 μB per atom, changes by −3.37% when squeezed and by +3.34% when stretched, so d ln m/d ln V is 1.68. The net moment changes by −0.001 and +0.003 μB per formula unit.", "Its elastic constants didn't settle whether the structure is mechanically stable, and these results are for it with its symmetry kept.", "The remaining notes are on the crystal's structure and ground state.", "The magnetic order is undecided, since the lowest states are too close to rank with confidence."]}, "run_times": {"this_property": ["r²SCAN relaxation in a fixed cell, 6 runs (14 atoms, 576 k-points, spin-polarised): from 25 s (1 step) to 51 s (4 steps) on 16 vCPUs (AMD EPYC), summing to 3.8 min."]}}